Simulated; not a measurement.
{"formula": "K4NiPd3O8", "space_group": "C2/m", "property": "effective masses", "method": {"name": "r²SCAN+U without spin–orbit coupling or phonons, as the bare bands' conductivity masses, averaged over each edge's carriers at 300 K", "program": "The DFT code and BoltzTraP2 26.3.1", "known_error": "We have no test on magnets, whose masses depend strongly on the functional and the U."}, "notes": ["A carrier's mass is the harmonic mean over directions.", "The distance to the next band is the least at one k-point, among the states within 0.1 eV of the edge.", "The moments are held in their order, which a real crystal may have lost at 300 K. Another order, even of nearly the same energy, can halve or double a heavy mass.", "The calculated cell is nearly 4 copies of a smaller one. That folds the bands, so the next band can be the same one, brought from another wavevector.", "These masses can depend strongly on the U, and with the same U two codes differed by a quarter in one of our tests. Real carriers in such a crystal may hop as small polarons, which are left out.", "The remaining notes are on the crystal's structure and ground state.", "In our tests on oxides of divalent Mn or Ni, the gap in r²SCAN with a U was mostly too narrow, by up to 1.8 eV.", "r²SCAN+U can choose the wrong magnetic order, or give one to a crystal that really has none."], "caution": "Some of these results are doubtful; see the notes after them.", "structure": {"cell": {"a": 11.779, "b": 6.2, "c": 6.755, "beta": 120.86}, "sites": [["K", "2a", 0, 0, 0], ["K", "2b", 0, 0.5, 0], ["K", "4e", 0.25, 0.25, 0], ["Ni", "2c", 0, 0, 0.5], ["Pd", "2d", 0, 0.5, 0.5], ["Pd", "4f", 0.25, 0.25, 0.5], ["O", "4i", 0.2353, 0, 0.2964], ["O", "4i", 0.2371, 0, 0.6858], ["O", "8j", 0.0461, 0.2547, 0.3533]], "relaxed_in": "r²SCAN+U (U = 2.4 eV on Ni)", "starting_structure": "a calculated one from the Alexandria database"}, "values": {"electron_mass_mₑ": 1.3, "electron_masses_by_direction_mₑ": {"at 6° from a": 0.76, "at 6° from the normal to the ab plane": 1.9, "along b": 2.1}, "electron_density_of_states_mass_mₑ": 1.3, "effective_density_of_conduction_states_at_300_K_per_cm3": 3.7e+19, "distance_to_the_next_conduction_band_of_its_spin_eV": 0.22, "hole_mass_mₑ": 1.9, "hole_masses_by_direction_mₑ": {"at 11° from the normal to the bc plane": 0.94, "along b": 3.6, "at 11° from c": 4.9}, "hole_density_of_states_mass_mₑ": 2.3, "effective_density_of_valence_states_at_300_K_per_cm3": 8.9e+19, "distance_to_the_next_valence_band_of_its_spin_eV": 0.15}, "ground_state": {"method": "r²SCAN+U", "program": "dft", "energy_above_hull_meV_per_atom": 78, "magnetic_order": "antiferromagnetic", "kind_of_order_is_decided_in_this_method": false}, "notes_on_the_results": {"notes": ["The gap of these bands, 0.36 eV, is well under HSE06's, 1.47, but HSE06 can overstate the gaps of such compounds, so either may be the nearer.", "The real crystal may be a metal, without these band edges.", "The remaining notes are on the crystal's structure and ground state.", "The magnetic order is undecided, since the lowest states are too close to rank with confidence."]}, "run_times": {"this_property": ["r²SCAN+U single point with band energies, 5 runs (32 atoms, 108 k-points, spin-polarised): from 49 s (bands at 74 k-points) to 7.4 min (bands at 296 k-points) on 16 vCPUs, summing to 14 min.", "BoltzTraP2, band interpolation and Boltzmann transport (32 atoms, 12 bands, 593 irreducible k-points): 8 s on 4 vCPUs (Intel Xeon).", "Together these used 3.8 vCPU-hours."]}}